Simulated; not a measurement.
{"material": "amorphous Si₀.₇Y₀.₃O₁.₈₅ on InGaAs₂", "family": "amorphous insulators on silicon, germanium and other cubic channels", "design": {"channel": "InGaAs2", "host": "Si", "guest": "Y", "share": 0.3, "nitrogen": 0}, "what": "one cell of amorphous Si₀.₇Y₀.₃O₁.₈₅", "formula": "Y12O74Si28", "method": "Quenched from the melt with the learned potential PET-MAD, which also gave the vibrations, and relaxed with its cell in r²SCAN (our DFT code). The gap with vibrations is from one snapshot, so its difference from the gap at rest is noisy. A gap is at Γ. It passes over one filled level for every 20 anions, and up to as many empty ones that are spread over fewer than ten atoms. The optical permittivity is from r²SCAN in VASP.", "check_against_measurements": {"summary": "This method failed its check, against internal photoemission from one group on 12 channels and photoemission from seven groups on silicon. Between channels, a change in the insulator's conduction edge over the channel's valence edge was 0.68 eV off (root mean square), where 0.5 was allowed and predicting no change gives 0.70. A change of insulator was 0.69 eV off for electrons, against 0.64, and 0.87 for holes, against 0.92. Without silica, both were about twice as far off as predicting no change. Against internal photoemission, the conduction edges of insulators other than silica lay 0.5 eV too low on silicon, on average, and 0.5 eV too high on germanium. Barriers for holes were 0.7 eV too high on average, and Al₂O₃'s and HfO₂'s on silicon 0.9 to 2.3 eV too high. Nine of the alloy channels weren't compared, SiGe among them. The channel's gap, which the barrier for electrons subtracts, is unchecked, as are the density, the permittivity and the bonds.", "properties": {}}, "caveats": ["By our own rule, a cell is partly crystallised if its cations' strongest Bragg peak is over half a perfect crystal's. Glassy ones have 0.15 to 0.4 of it, and some lie between.", "The hybrid's gaps of these glasses can miss those of real films by about 2 eV either way. Silica's is 9.9 eV against a measured 8.9 (Afanas'ev and Stesmans, 2000)."], "quench_ps": 13.8, "partly_crystallised": false, "density_g_cm3": 3.098, "optical_permittivity_zz": 2.611, "gap_ev": {"r2scan": 4.844, "hse06": 5.918, "dielectric_dependent_pbe0": 7.939, "dielectric_dependent_pbe0_with_vibrations": 7.62}, "cations": {"Si": {"anions_around": 4.0, "median_bond_angstrom": 1.627}, "Y": {"anions_around": 6.417, "median_bond_angstrom": 2.329}}, "largest_force_left_ev_angstrom": 0.04, "structure_from_learned_potential": {"lattice_angstrom": [[11.756, 0.0, 0.0], [0.0, 11.756, 0.0], [0.0, 0.0, 11.756]], "sites_fractional": [["O", 0.4021, 0.9333, 0.6649], ["O", 0.8092, 0.7408, 0.8061], ["O", 0.035, 0.6758, 0.1589], ["Si", 0.4749, 0.2188, 0.2806], ["O", 0.8054, 0.1989, 0.4949], ["Y", 0.022, 0.1869, 0.5966], ["Si", 0.7149, 0.2014, 0.6012], ["O", 0.0306, 0.8906, 0.1115], ["Y", 0.8437, 0.9491, 0.4278], ["O", 0.1792, 0.7757, 0.9974], ["O", 0.8432, 0.5127, 0.6479], ["O", 0.0496, 0.0393, 0.6992], ["O", 0.8229, 0.9696, 0.0716], ["O", 0.9516, 0.7444, 0.969], ["O", 0.4401, 0.1576, 0.4001], ["Y", 0.8001, 0.59, 0.4952], ["Si", 0.7204, 0.1584, 0.2602], ["Y", 0.5818, 0.8074, 0.5301], ["O", 0.0163, 0.8226, 0.7723], ["Y", 0.7741, 0.4253, 0.1896], ["O", 0.6861, 0.7081, 0.3778], ["Si", 0.0174, 0.7318, 0.4632], ["Si", 0.7745, 0.0399, 0.806], ["Si", 0.6045, 0.6468, 0.2904], ["O", 0.4178, 0.8855, 0.4493], ["O", 0.6125, 0.2462, 0.2795], ["O", 0.2559, 0.9829, 0.0777], ["O", 0.6512, 0.4469, 0.026], ["Si", 0.6905, 0.8023, 0.8322], ["O", 0.4492, 0.1218, 0.1872], ["O", 0.5459, 0.715, 0.173], ["O", 0.5627, 0.361, 0.8351], ["Si", 0.286, 0.2174, 0.712], ["O", 0.9355, 0.1665, 0.029], ["O", 0.4143, 0.3396, 0.2588], ["O", 0.717, 0.0379, 0.3161], ["Y", 0.3401, 0.6369, 0.8541], ["O", 0.8967, 0.7711, 0.5137], ["Si", 0.8675, 0.2982, 0.4083], ["O", 0.215, 0.5764, 0.7189], ["O", 0.9963, 0.2907, 0.4416], ["Si", 0.3298, 0.8824, 0.556], ["O", 0.5948, 0.7573, 0.7408], ["O", 0.31, 0.8908, 0.8639], ["O", 0.9162, 0.3815, 0.0968], ["Y", 0.4753, 0.4415, 0.1104], ["Si", 0.4039, 0.6862, 0.2319], ["Si", 0.8148, 0.1032, 0.032], ["Si", 0.5343, 0.7954, 0.0426], ["O", 0.8285, 0.244, 0.2825], ["O", 0.2842, 0.5481, 0.4991], ["O", 0.475, 0.6657, 0.3551], ["Y", 0.3684, 0.964, 0.2566], ["O", 0.8101, 0.4238, 0.3964], ["Si", 0.0097, 0.2989, 0.0432], ["Si", 0.2186, 0.9104, 0.9668], ["O", 0.7167, 0.1564, 0.1181], ["O", 0.2962, 0.7535, 0.5959], ["O", 0.0818, 0.8361, 0.3989], ["O", 0.345, 0.3052, 0.8001], ["O", 0.219, 0.9582, 0.529], ["O", 0.168, 0.2753, 0.6764], ["O", 0.3264, 0.7921, 0.2239], ["O", 0.449, 0.5924, 0.7217], ["Si", 0.0535, 0.7641, 0.0554], ["Si", 0.125, 0.9666, 0.4276], ["O", 0.6473, 0.5623, 0.8217], ["O", 0.7167, 0.3294, 0.6479], ["O", 0.9941, 0.5952, 0.8109], ["O", 0.6907, 0.9346, 0.7968], ["O", 0.6008, 0.5136, 0.2596], ["Y", 0.4112, 0.4793, 0.3972], ["O", 0.8701, 0.812, 0.2435], ["Si", 0.9078, 0.9234, 0.17], ["O", 0.0625, 0.3441, 0.9262], ["Y", 0.1035, 0.0791, 0.1574], ["O", 0.0156, 0.0361, 0.4696], ["O", 0.1074, 0.9738, 0.9129], ["Y", 0.0777, 0.4355, 0.7745], ["O", 0.0974, 0.662, 0.5481], ["O", 0.7307, 0.1118, 0.9194], ["O", 0.4773, 0.0418, 0.8569], ["O", 0.1072, 0.2518, 0.1279], ["O", 0.8164, 0.6007, 0.2042], ["Si", 0.4727, 0.2224, 0.5218], ["O", 0.3914, 0.4733, 0.9399], ["O", 0.4887, 0.354, 0.4966], ["Si", 0.4359, 0.3503, 0.8893], ["O", 0.8968, 0.998, 0.8485], ["Si", 0.0229, 0.9588, 0.8013], ["O", 0.1933, 0.0158, 0.3158], ["O", 0.7048, 0.9211, 0.5315], ["O", 0.3635, 0.5614, 0.2018], ["O", 0.4364, 0.7208, 0.9875], ["O", 0.6488, 0.7903, 0.9645], ["Si", 0.9209, 0.6771, 0.2386], ["Si", 0.823, 0.3945, 0.7104], ["Si", 0.5811, 0.6179, 0.7139], ["Si", 0.664, 0.4414, 0.8878], ["O", 0.2777, 0.0928, 0.7712], ["Si", 0.227, 0.6301, 0.5912], ["O", 0.3677, 0.1958, 0.6038], ["O", 0.9401, 0.3228, 0.7017], ["O", 0.9441, 0.0246, 0.2516], ["O", 0.7873, 0.3972, 0.8458], ["O", 0.6298, 0.6175, 0.5843], ["O", 0.7753, 0.117, 0.6937], ["Y", 0.5355, 0.0984, 0.0156], ["Si", 0.3719, 0.993, 0.7878], ["O", 0.4563, 0.275, 0.0045], ["O", 0.5882, 0.1626, 0.5701], ["Si", 0.9444, 0.7178, 0.8318], ["O", 0.9681, 0.6412, 0.365], ["O", 0.5098, 0.9208, 0.0915]]}, "structure_after_r2scan": {"lattice_angstrom": [[11.953, 0.11, 0.053], [0.11, 11.623, 0.225], [0.053, 0.225, 11.725]], "sites_fractional": [["O", 0.4004, 0.931, 0.6625], ["O", 0.8112, 0.7409, 0.82], ["O", 0.0448, 0.6754, 0.1699], ["Si", 0.4791, 0.2124, 0.28], ["O", 0.8033, 0.1935, 0.49], ["Y", 0.0336, 0.1915, 0.5925], ["Si", 0.7171, 0.2013, 0.5994], ["O", 0.0288, 0.8914, 0.1082], ["Y", 0.8462, 0.9637, 0.4349], ["O", 0.1811, 0.7741, 0.0012], ["O", 0.848, 0.513, 0.6455], ["O", 0.0508, 0.0385, 0.6958], ["O", 0.8235, 0.9743, 0.0748], ["O", 0.9591, 0.7354, 0.9763], ["O", 0.4483, 0.1554, 0.4047], ["Y", 0.7966, 0.5918, 0.4917], ["Si", 0.7219, 0.1636, 0.2562], ["Y", 0.5836, 0.8157, 0.5321], ["O", 0.0153, 0.8216, 0.777], ["Y", 0.774, 0.4314, 0.1837], ["O", 0.6697, 0.7044, 0.3762], ["Si", 0.0147, 0.7356, 0.47], ["Si", 0.7786, 0.0408, 0.8105], ["Si", 0.5901, 0.6396, 0.2948], ["O", 0.4176, 0.8833, 0.4466], ["O", 0.6119, 0.2476, 0.276], ["O", 0.2544, 0.9826, 0.0732], ["O", 0.6517, 0.4367, 0.0231], ["Si", 0.6922, 0.801, 0.8425], ["O", 0.4595, 0.1133, 0.1899], ["O", 0.5325, 0.7159, 0.1784], ["O", 0.5638, 0.3591, 0.8312], ["Si", 0.2906, 0.2207, 0.7112], ["O", 0.9367, 0.1697, 0.0256], ["O", 0.4105, 0.3309, 0.2535], ["O", 0.7225, 0.0395, 0.312], ["Y", 0.3389, 0.6401, 0.8544], ["O", 0.8934, 0.7785, 0.5121], ["Si", 0.8624, 0.3, 0.4065], ["O", 0.2168, 0.5764, 0.7251], ["O", 0.9895, 0.2962, 0.4389], ["Si", 0.3298, 0.8827, 0.5536], ["O", 0.6011, 0.7643, 0.7478], ["O", 0.3111, 0.8868, 0.8637], ["O", 0.9125, 0.3869, 0.086], ["Y", 0.4775, 0.4377, 0.1081], ["Si", 0.3949, 0.6794, 0.2296], ["Si", 0.8167, 0.1101, 0.0313], ["Si", 0.5283, 0.79, 0.044], ["O", 0.8263, 0.2496, 0.2802], ["O", 0.2683, 0.5469, 0.5028], ["O", 0.4607, 0.6458, 0.355], ["Y", 0.3639, 0.9586, 0.2494], ["O", 0.8016, 0.4253, 0.3977], ["Si", 0.0066, 0.3027, 0.0386], ["Si", 0.2192, 0.9091, 0.9655], ["O", 0.7206, 0.1665, 0.1146], ["O", 0.2913, 0.754, 0.5952], ["O", 0.0835, 0.8379, 0.4037], ["O", 0.349, 0.3053, 0.7985], ["O", 0.2216, 0.963, 0.525], ["O", 0.1744, 0.2802, 0.6717], ["O", 0.3164, 0.7865, 0.2271], ["O", 0.4535, 0.6073, 0.7249], ["Si", 0.0575, 0.7625, 0.0606], ["Si", 0.1266, 0.969, 0.4256], ["O", 0.6495, 0.5612, 0.824], ["O", 0.7243, 0.3304, 0.6408], ["O", 0.9908, 0.5927, 0.8121], ["O", 0.6944, 0.9372, 0.8139], ["O", 0.6024, 0.5129, 0.2475], ["Y", 0.3784, 0.4678, 0.3904], ["O", 0.8756, 0.8099, 0.2467], ["Si", 0.9095, 0.9243, 0.172], ["O", 0.0635, 0.3445, 0.9206], ["Y", 0.1022, 0.0791, 0.1518], ["O", 0.021, 0.0438, 0.4667], ["O", 0.1096, 0.9731, 0.909], ["Y", 0.0764, 0.4385, 0.7677], ["O", 0.091, 0.6674, 0.5625], ["O", 0.7357, 0.1191, 0.9178], ["O", 0.4765, 0.0376, 0.8534], ["O", 0.1011, 0.2552, 0.127], ["O", 0.8311, 0.5973, 0.2131], ["Si", 0.4762, 0.2257, 0.5208], ["O", 0.3954, 0.4721, 0.9364], ["O", 0.4837, 0.3594, 0.4883], ["Si", 0.4383, 0.3488, 0.8862], ["O", 0.9005, 0.9991, 0.8506], ["Si", 0.0237, 0.9584, 0.8017], ["O", 0.193, 0.0162, 0.31], ["O", 0.7047, 0.9276, 0.5327], ["O", 0.3583, 0.5551, 0.1955], ["O", 0.4349, 0.7144, 0.9903], ["O", 0.6458, 0.7809, 0.9736], ["Si", 0.93, 0.6755, 0.2467], ["Si", 0.8268, 0.3907, 0.7069], ["Si", 0.5845, 0.6259, 0.719], ["Si", 0.6648, 0.4341, 0.8849], ["O", 0.279, 0.0928, 0.7704], ["Si", 0.2211, 0.633, 0.5956], ["O", 0.3726, 0.1986, 0.6041], ["O", 0.9435, 0.3182, 0.7], ["O", 0.9469, 0.0246, 0.2508], ["O", 0.7853, 0.3873, 0.841], ["O", 0.6361, 0.6275, 0.591], ["O", 0.776, 0.1132, 0.6923], ["Y", 0.5379, 0.094, 0.0107], ["Si", 0.3731, 0.9906, 0.7857], ["O", 0.4583, 0.2695, 0.0025], ["O", 0.5906, 0.1693, 0.574], ["Si", 0.945, 0.7161, 0.8394], ["O", 0.9729, 0.6406, 0.3764], ["O", 0.501, 0.9174, 0.0864]]}, "run_times": ["r²SCAN and HSE06 on the channel's crystal in our DFT code (8 atoms): 279 s on 16 vCPUs (AMD EPYC).", "melt, quench and vibrations of the glass with PET-MAD, 6 runs (114 atoms): 1,018 to 1,078 s each on 4 vCPUs (Intel Xeon).", "r²SCAN relaxation of the glass in our DFT code, 6 runs (114 atoms): 362 to 572 s each on 16 vCPUs (AMD EPYC, Intel Xeon).", "levels of the glass in our DFT code, once with HSE06 and twice with dielectric-dependent PBE0, 6 runs (114 atoms): 192 to 746 s each on 16 vCPUs (AMD EPYC, Intel Xeon).", "melt and quench of the insulator on the channel with PET-MAD, 10 runs (251 atoms): 561 to 1,678 s each on 16 vCPUs (AMD EPYC, Intel Xeon).", "r²SCAN relaxation of the stack in our DFT code, 10 runs (251 atoms): 242 to 694 s each on 16 vCPUs (AMD EPYC, Intel Xeon)."]}